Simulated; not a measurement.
{"material": "amorphous In₀.₇Ti₀.₃O₁.₂N₀.₃ on 4H-SiC", "family": "amorphous insulators on GaN and silicon carbide", "design": {"channel": "4H-SiC", "host": "In", "guest": "Ti", "share": 0.3, "nitrogen": 0.2}, "what": "one periodic stack of amorphous In₀.₇Ti₀.₃O₁.₂N₀.₃ and 4H-SiC(0001), with two interfaces", "formula": "In31Ti13C120H24N15O62Si120", "method": "Quenched from the melt with the learned potential PET-MAD, and partly relaxed in r²SCAN with the channel's inner planes held. The barriers use this stack's line-up, HSE06 edges for the channel, and dielectric-dependent PBE0 edges for the vibrating glass. The channel is two mirrored halves, whose backs are capped with hydrogen and face each other across a gap.", "check_against_measurements": {"summary": "Barriers for holes were compared with 18 photoemission values from three groups, mostly of simple oxides on GaN. A change of insulator within one group's values was 0.63 eV off, against 1.03 eV for predicting no change, but among the metal oxides alone it was hardly better than predicting no change. Barriers for electrons failed the same check (1.6 eV off, no better than no change), and oxynitrides, the interface's own dipole and the other properties are unchecked.", "properties": {"barrier for holes": {"bar": "missed, with an error in a change of 0.63 eV, where 0.5 was allowed and predicting no change gives 1.03", "least_change_taken_as_resolved": "0.65 eV"}}, "failed": {"barrier for electrons": "an error in a change of 1.63 eV, against a bar of 0.50 and 1.60 for predicting no change"}}, "known_limit": "Against 12 measured cases on GaN and SiC, ten of this method's conduction edges were within about 0.8 eV, as often high as low. MgO's was about 3 eV too low, and that of an oxide of Al and Ti 1.5 eV too high. So a change in the barrier for electrons between insulators was no better than predicting none.", "caveats": ["By our own rule, a cell is partly crystallised if its cations' strongest Bragg peak is over half a perfect crystal's. Glassy ones have 0.15 to 0.4 of it, and some lie between.", "The hybrid's gaps of these glasses can miss those of real films by about 2 eV either way. Silica's is 9.9 eV against a measured 8.9 (Afanas'ev and Stesmans, 2000), and MgO's barriers on GaN are 2.3 eV for holes and 0.1 for electrons, against a measured 1.2 and 2.8 (Supardan and colleagues, 2019)."], "quench_ps": 13.8, "partly_crystallised": false, "strongest_bragg_peak_of_the_cations": 0.359, "barriers_ev": {"electrons": -1.814, "holes": 1.425}, "r2scan_gap_at_one_k_point_ev": 0.893, "largest_force_left_ev_angstrom": 0.07, "structure_from_learned_potential": {"lattice_angstrom": [[9.228, 5.328, 0.0], [-9.228, 5.328, 0.0], [0.0, 0.0, 46.522]], "sites_fractional": [["Si", 0.9991, 0.4999, 0.5895], ["Si", 0.1645, 0.8334, 0.5891], ["Si", 0.9989, 0.9979, 0.5893], ["Si", 0.1678, 0.3348, 0.5892], ["Si", 0.3311, 0.6652, 0.5895], ["Si", 0.334, 0.1685, 0.589], ["Si", 0.4993, 0.5028, 0.588], ["Si", 0.6669, 0.8351, 0.5896], ["Si", 0.499, 0.0019, 0.5905], ["Si", 0.6694, 0.3366, 0.5881], ["Si", 0.8349, 0.6684, 0.5897], ["Si", 0.837, 0.1688, 0.5908], ["C", 0.1671, 0.668, 0.5759], ["C", 0.3321, 0.0004, 0.5759], ["C", 0.1659, 0.1665, 0.576], ["C", 0.3336, 0.5017, 0.5751], ["C", 0.4989, 0.8337, 0.5765], ["C", 0.5005, 0.3359, 0.5754], ["C", 0.6676, 0.6684, 0.5759], ["C", 0.8336, 0.0003, 0.576], ["C", 0.6678, 0.1677, 0.5761], ["C", 0.8344, 0.5028, 0.5753], ["C", 0.9997, 0.8331, 0.5752], ["C", 0.0017, 0.3347, 0.5756], ["Si", 0.1669, 0.6669, 0.5353], ["Si", 0.3331, 0.9999, 0.5353], ["Si", 0.1661, 0.1664, 0.5353], ["Si", 0.3331, 0.5004, 0.5348], ["Si", 0.4998, 0.8335, 0.5356], ["Si", 0.5, 0.3337, 0.5349], ["Si", 0.6671, 0.6671, 0.5351], ["Si", 0.8333, 0.0002, 0.5354], ["Si", 0.667, 0.1666, 0.5355], ["Si", 0.8337, 0.5006, 0.535], ["Si", 0.9999, 0.8331, 0.535], ["Si", 0.0001, 0.3334, 0.5353], ["C", 0.1667, 0.5, 0.5215], ["C", 0.3333, 0.8333, 0.5215], ["C", 0.1667, 1.0, 0.5215], ["C", 0.3333, 0.3333, 0.5215], ["C", 0.5, 0.6667, 0.5215], ["C", 0.5, 0.1667, 0.5215], ["C", 0.6667, 0.5, 0.5215], ["C", 0.8333, 0.8333, 0.5215], ["C", 0.6667, 1.0, 0.5215], ["C", 0.8333, 0.3333, 0.5215], ["C", 0.0, 0.6667, 0.5215], ["C", 0.0, 0.1667, 0.5215], ["Si", 0.1667, 0.5, 0.4808], ["Si", 0.3333, 0.8333, 0.4808], ["Si", 0.1667, 1.0, 0.4808], ["Si", 0.3333, 0.3333, 0.4808], ["Si", 0.5, 0.6667, 0.4808], ["Si", 0.5, 0.1667, 0.4808], ["Si", 0.6667, 0.5, 0.4808], ["Si", 0.8333, 0.8333, 0.4808], ["Si", 0.6667, 1.0, 0.4808], ["Si", 0.8333, 0.3333, 0.4808], ["Si", 0.0, 0.6667, 0.4808], ["Si", 0.0, 0.1667, 0.4808], ["C", 0.1667, 0.6667, 0.4673], ["C", 0.3333, 0.0, 0.4673], ["C", 0.1667, 0.1667, 0.4673], ["C", 0.3333, 0.5, 0.4673], ["C", 0.5, 0.8333, 0.4673], ["C", 0.5, 0.3333, 0.4673], ["C", 0.6667, 0.6667, 0.4673], ["C", 0.8333, 0.0, 0.4673], ["C", 0.6667, 0.1667, 0.4673], ["C", 0.8333, 0.5, 0.4673], ["C", 0.0, 0.8333, 0.4673], ["C", 0.0, 0.3333, 0.4673], ["Si", 0.1667, 0.6667, 0.4267], ["Si", 0.3333, 0.0, 0.4267], ["Si", 0.1667, 0.1667, 0.4267], ["Si", 0.3333, 0.5, 0.4267], ["Si", 0.5, 0.8333, 0.4267], ["Si", 0.5, 0.3333, 0.4267], ["Si", 0.6667, 0.6667, 0.4267], ["Si", 0.8333, 0.0, 0.4267], ["Si", 0.6667, 0.1667, 0.4267], ["Si", 0.8333, 0.5, 0.4267], ["Si", 0.0, 0.8333, 0.4267], ["Si", 0.0, 0.3333, 0.4267], ["C", 1.0, 0.5, 0.4133], ["C", 0.1667, 0.8333, 0.4133], ["C", 0.0, 0.0, 0.4133], ["C", 0.1667, 0.3333, 0.4133], ["C", 0.3333, 0.6667, 0.4133], ["C", 0.3333, 0.1667, 0.4133], ["C", 0.5, 0.5, 0.4133], ["C", 0.6667, 0.8333, 0.4133], ["C", 0.5, 1.0, 0.4133], ["C", 0.6667, 0.3333, 0.4133], ["C", 0.8333, 0.6667, 0.4133], ["C", 0.8333, 0.1667, 0.4133], ["Si", 1.0, 0.5, 0.3726], ["Si", 0.1667, 0.8333, 0.3726], ["Si", 0.0, 0.0, 0.3726], ["Si", 0.1667, 0.3333, 0.3726], ["Si", 0.3333, 0.6667, 0.3726], ["Si", 0.3333, 0.1667, 0.3726], ["Si", 0.5, 0.5, 0.3726], ["Si", 0.6667, 0.8333, 0.3726], ["Si", 0.5, 1.0, 0.3726], ["Si", 0.6667, 0.3333, 0.3726], ["Si", 0.8333, 0.6667, 0.3726], ["Si", 0.8333, 0.1667, 0.3726], ["C", 0.1667, 0.6667, 0.359], ["C", 0.3333, 0.0, 0.359], ["C", 0.1667, 0.1667, 0.359], ["C", 0.3333, 0.5, 0.359], ["C", 0.5, 0.8333, 0.359], ["C", 0.5, 0.3333, 0.359], ["C", 0.6667, 0.6667, 0.359], ["C", 0.8333, 0.0, 0.359], ["C", 0.6667, 0.1667, 0.359], ["C", 0.8333, 0.5, 0.359], ["C", 0.0, 0.8333, 0.359], ["C", 0.0, 0.3333, 0.359], ["H", 0.1667, 0.6667, 0.336], ["H", 0.3333, 0.0, 0.336], ["H", 0.1667, 0.1667, 0.336], ["H", 0.3333, 0.5, 0.336], ["H", 0.5, 0.8333, 0.336], ["H", 0.5, 0.3333, 0.336], ["H", 0.6667, 0.6667, 0.336], ["H", 0.8333, 0.0, 0.336], ["H", 0.6667, 0.1667, 0.336], ["H", 0.8333, 0.5, 0.336], ["H", 0.0, 0.8333, 0.336], ["H", 0.0, 0.3333, 0.336], ["Si", 0.0005, 0.4981, 0.9987], ["Si", 0.1717, 0.8325, 0.9994], ["Si", 0.999, 0.9988, 0.9984], ["Si", 0.1703, 0.3303, 0.0004], ["Si", 0.3311, 0.6618, 0.0006], ["Si", 0.3339, 0.1631, 0.9985], ["Si", 0.5028, 0.4994, 0.9993], ["Si", 0.6626, 0.8289, 0.999], ["Si", 0.5016, 0.0025, 0.0003], ["Si", 0.6676, 0.3385, 1.0], ["Si", 0.8326, 0.6654, 0.9993], ["Si", 0.8354, 0.1665, 0.9989], ["C", 0.166, 0.6643, 0.0133], ["C", 0.3348, 0.9995, 0.0138], ["C", 0.1671, 0.1627, 0.0132], ["C", 0.3358, 0.4983, 0.0137], ["C", 0.4986, 0.8326, 0.013], ["C", 0.4984, 0.3318, 0.0132], ["C", 0.6672, 0.6664, 0.0135], ["C", 0.8309, 0.9976, 0.0126], ["C", 0.6696, 0.1692, 0.0128], ["C", 0.836, 0.5016, 0.0134], ["C", 0.002, 0.8325, 0.0119], ["C", 0.0017, 0.3318, 0.013], ["Si", 0.1662, 0.6662, 0.0539], ["Si", 0.3335, 0.0001, 0.054], ["Si", 0.1668, 0.1657, 0.0537], ["Si", 0.334, 0.4996, 0.0541], ["Si", 0.4999, 0.8333, 0.0539], ["Si", 0.4993, 0.333, 0.0537], ["Si", 0.6668, 0.6667, 0.0539], ["Si", 0.8329, 0.9997, 0.0535], ["Si", 0.6674, 0.1673, 0.0537], ["Si", 0.834, 0.5005, 0.0538], ["Si", 0.0004, 0.8333, 0.0533], ["Si", 0.0, 0.3329, 0.0537], ["C", 0.1667, 0.5, 0.0675], ["C", 0.3333, 0.8333, 0.0675], ["C", 0.1667, 1.0, 0.0675], ["C", 0.3333, 0.3333, 0.0675], ["C", 0.5, 0.6667, 0.0675], ["C", 0.5, 0.1667, 0.0675], ["C", 0.6667, 0.5, 0.0675], ["C", 0.8333, 0.8333, 0.0675], ["C", 0.6667, 1.0, 0.0675], ["C", 0.8333, 0.3333, 0.0675], ["C", 0.0, 0.6667, 0.0675], ["C", 0.0, 0.1667, 0.0675], ["Si", 0.1667, 0.5, 0.1082], ["Si", 0.3333, 0.8333, 0.1082], ["Si", 0.1667, 1.0, 0.1082], ["Si", 0.3333, 0.3333, 0.1082], ["Si", 0.5, 0.6667, 0.1082], ["Si", 0.5, 0.1667, 0.1082], ["Si", 0.6667, 0.5, 0.1082], ["Si", 0.8333, 0.8333, 0.1082], ["Si", 0.6667, 1.0, 0.1082], ["Si", 0.8333, 0.3333, 0.1082], ["Si", 0.0, 0.6667, 0.1082], ["Si", 0.0, 0.1667, 0.1082], ["C", 0.1667, 0.6667, 0.1218], ["C", 0.3333, 0.0, 0.1218], ["C", 0.1667, 0.1667, 0.1218], ["C", 0.3333, 0.5, 0.1218], ["C", 0.5, 0.8333, 0.1218], ["C", 0.5, 0.3333, 0.1218], ["C", 0.6667, 0.6667, 0.1218], ["C", 0.8333, 0.0, 0.1218], ["C", 0.6667, 0.1667, 0.1218], ["C", 0.8333, 0.5, 0.1218], ["C", 0.0, 0.8333, 0.1218], ["C", 0.0, 0.3333, 0.1218], ["Si", 0.1667, 0.6667, 0.1624], ["Si", 0.3333, 0.0, 0.1624], ["Si", 0.1667, 0.1667, 0.1624], ["Si", 0.3333, 0.5, 0.1624], ["Si", 0.5, 0.8333, 0.1624], ["Si", 0.5, 0.3333, 0.1624], ["Si", 0.6667, 0.6667, 0.1624], ["Si", 0.8333, 0.0, 0.1624], ["Si", 0.6667, 0.1667, 0.1624], ["Si", 0.8333, 0.5, 0.1624], ["Si", 0.0, 0.8333, 0.1624], ["Si", 0.0, 0.3333, 0.1624], ["C", 1.0, 0.5, 0.1758], ["C", 0.1667, 0.8333, 0.1758], ["C", 0.0, 0.0, 0.1758], ["C", 0.1667, 0.3333, 0.1758], ["C", 0.3333, 0.6667, 0.1758], ["C", 0.3333, 0.1667, 0.1758], ["C", 0.5, 0.5, 0.1758], ["C", 0.6667, 0.8333, 0.1758], ["C", 0.5, 1.0, 0.1758], ["C", 0.6667, 0.3333, 0.1758], ["C", 0.8333, 0.6667, 0.1758], ["C", 0.8333, 0.1667, 0.1758], ["Si", 1.0, 0.5, 0.2165], ["Si", 0.1667, 0.8333, 0.2165], ["Si", 0.0, 0.0, 0.2165], ["Si", 0.1667, 0.3333, 0.2165], ["Si", 0.3333, 0.6667, 0.2165], ["Si", 0.3333, 0.1667, 0.2165], ["Si", 0.5, 0.5, 0.2165], ["Si", 0.6667, 0.8333, 0.2165], ["Si", 0.5, 1.0, 0.2165], ["Si", 0.6667, 0.3333, 0.2165], ["Si", 0.8333, 0.6667, 0.2165], ["Si", 0.8333, 0.1667, 0.2165], ["C", 0.1667, 0.6667, 0.23], ["C", 0.3333, 0.0, 0.23], ["C", 0.1667, 0.1667, 0.23], ["C", 0.3333, 0.5, 0.23], ["C", 0.5, 0.8333, 0.23], ["C", 0.5, 0.3333, 0.23], ["C", 0.6667, 0.6667, 0.23], ["C", 0.8333, 0.0, 0.23], ["C", 0.6667, 0.1667, 0.23], ["C", 0.8333, 0.5, 0.23], ["C", 0.0, 0.8333, 0.23], ["C", 0.0, 0.3333, 0.23], ["H", 0.1667, 0.6667, 0.253], ["H", 0.3333, 0.0, 0.253], ["H", 0.1667, 0.1667, 0.253], ["H", 0.3333, 0.5, 0.253], ["H", 0.5, 0.8333, 0.253], ["H", 0.5, 0.3333, 0.253], ["H", 0.6667, 0.6667, 0.253], ["H", 0.8333, 0.0, 0.253], ["H", 0.6667, 0.1667, 0.253], ["H", 0.8333, 0.5, 0.253], ["H", 0.0, 0.8333, 0.253], ["H", 0.0, 0.3333, 0.253], ["In", 0.6657, 0.6709, 0.653], ["N", 0.219, 0.6254, 0.7278], ["O", 0.193, 0.9462, 0.8503], ["O", 0.0018, 0.8472, 0.733], ["Ti", 0.5197, 0.3216, 0.8263], ["O", 0.892, 0.6952, 0.8087], ["O", 0.5901, 0.2706, 0.7445], ["O", 0.8369, 0.1707, 0.9627], ["O", 0.6777, 0.4681, 0.908], ["O", 0.7461, 0.064, 0.857], ["Ti", 0.6704, 0.5856, 0.937], ["In", 0.4637, 0.3014, 0.7121], ["N", 0.6961, 0.3631, 0.847], ["N", 0.3707, 0.2837, 0.8548], ["In", 0.6875, 0.1673, 0.8257], ["O", 0.1187, 0.5965, 0.8132], ["In", 0.4564, 0.5093, 0.872], ["O", 0.1907, 0.3474, 0.6239], ["In", 0.3329, 0.0176, 0.6538], ["O", 0.5069, 0.6053, 0.9133], ["O", 0.1517, 0.8301, 0.625], ["O", 0.3097, 0.8242, 0.6747], ["O", 0.4802, 0.0351, 0.8531], ["In", 0.334, 0.9321, 0.8201], ["O", 0.8486, 0.8355, 0.6739], ["In", 0.5618, 0.9692, 0.8873], ["O", 0.716, 0.8077, 0.7943], ["O", 0.0152, 0.7015, 0.6785], ["O", 0.8418, 0.3206, 0.9073], ["O", 0.5222, 0.1203, 0.9109], ["In", 0.7622, 0.0478, 0.7194], ["O", 0.0967, 0.047, 0.7937], ["In", 0.6834, 0.2083, 0.9413], ["O", 0.4685, 0.6515, 0.6733], ["Ti", 0.7813, 0.37, 0.7529], ["In", 0.1376, 0.6361, 0.6526], ["O", 0.525, 0.1985, 0.6753], ["O", 0.5532, 0.9579, 0.741], ["N", 0.8221, 0.7806, 0.9122], ["In", 0.4137, 0.4808, 0.7755], ["O", 0.6529, 0.5176, 0.6838], ["N", 0.4929, 0.0031, 0.6272], ["O", 0.5678, 0.9775, 0.8005], ["In", 0.1678, 0.149, 0.9369], ["O", 0.296, 0.5292, 0.8513], ["O", 0.3239, 0.6527, 0.6255], ["In", 0.0371, 0.835, 0.8894], ["N", 0.2174, 0.9945, 0.9122], ["O", 0.8341, 0.5514, 0.7438], ["N", 0.8478, 0.1742, 0.6268], ["In", 0.1137, 0.0733, 0.7154], ["O", 0.9419, 0.6223, 0.874], ["In", 0.6837, 0.1797, 0.6491], ["O", 0.3296, 0.6487, 0.9654], ["O", 0.0514, 0.2329, 0.8274], ["In", 0.939, 0.2076, 0.8778], ["O", 0.816, 0.6565, 0.9641], ["Ti", 0.1404, 0.4449, 0.8306], ["Ti", 0.4661, 0.7203, 0.9378], ["In", 0.0331, 0.1953, 0.7803], ["O", 0.3301, 0.1473, 0.9634], ["O", 0.8142, 0.3383, 0.7921], ["O", 0.9939, 0.5029, 0.6237], ["O", 0.9718, 0.3949, 0.8528], ["Ti", 0.8188, 0.9177, 0.94], ["O", 0.3455, 0.1779, 0.624], ["In", 0.2328, 0.6509, 0.7735], ["O", 0.8662, 0.2979, 0.7275], ["O", 0.0009, 0.4942, 0.9638], ["N", 0.557, 0.487, 0.8059], ["O", 0.4541, 0.6988, 0.7695], ["In", 0.0398, 0.3632, 0.9388], ["O", 0.1567, 0.4663, 0.674], ["In", 0.4516, 0.6756, 0.7205], ["O", 0.9949, 0.9817, 0.6244], ["Ti", 0.6316, 0.8986, 0.7741], ["O", 0.1392, 0.992, 0.6717], ["O", 0.4578, 0.1615, 0.8025], ["O", 0.5188, 0.5064, 0.9641], ["Ti", 0.9993, 0.8308, 0.6534], ["O", 0.662, 0.8291, 0.6253], ["In", 0.4294, 0.0547, 0.758], ["O", 0.3439, 0.3445, 0.6748], ["In", 0.0388, 0.8433, 0.7782], ["O", 0.6805, 0.0104, 0.6768], ["In", 0.4969, 0.8412, 0.6528], ["N", 0.1034, 0.2662, 0.9074], ["O", 0.1439, 0.2585, 0.7409], ["In", 0.5169, 0.3517, 0.649], ["N", 0.6471, 0.8144, 0.9613], ["Ti", 0.3379, 0.9458, 0.9379], ["O", 0.9684, 0.1302, 0.6964], ["O", 0.4958, 0.5081, 0.6243], ["In", 0.372, 0.1198, 0.8805], ["In", 0.7886, 0.6836, 0.7163], ["O", 0.2035, 0.4305, 0.789], ["O", 0.8228, 0.057, 0.7643], ["In", 0.8896, 0.0509, 0.655], ["In", 0.1878, 0.8132, 0.7132], ["O", 0.9577, 0.9646, 0.8642], ["O", 0.8384, 0.6816, 0.6251], ["N", 0.2492, 0.8598, 0.7789], ["N", 0.4, 0.8259, 0.9165], ["N", 0.3056, 0.0645, 0.7226], ["Ti", 0.776, 0.854, 0.8793], ["O", 0.1787, 0.3263, 0.9656], ["O", 0.6681, 0.3546, 0.9654], ["N", 0.6504, 0.697, 0.8558], ["O", 0.7502, 0.9799, 0.9075], ["N", 0.9859, 0.9982, 0.9618], ["In", 0.1419, 0.1046, 0.8375], ["In", 0.9017, 0.5168, 0.8247], ["Ti", 0.7995, 0.4417, 0.8843], ["O", 0.4592, 0.4784, 0.7327], ["O", 0.6726, 0.345, 0.6233], ["O", 0.6802, 0.8016, 0.7258], ["Ti", 0.3011, 0.4619, 0.654], ["In", 0.0873, 0.3906, 0.7165], ["O", 0.1991, 0.8371, 0.9644], ["Ti", 0.7063, 0.6744, 0.8181], ["O", 0.5052, 0.0158, 0.9649]]}, "structure_after_r2scan": {"lattice_angstrom": [[9.228, 5.328, 0.0], [-9.228, 5.328, 0.0], [0.0, 0.0, 46.522]], "sites_fractional": [["Si", 0.9979, 0.4999, 0.5896], ["Si", 0.1633, 0.8334, 0.5889], ["Si", 0.9981, 0.9982, 0.5893], ["Si", 0.167, 0.3352, 0.5891], ["Si", 0.3301, 0.6651, 0.5894], ["Si", 0.3316, 0.1676, 0.5885], ["Si", 0.4985, 0.5034, 0.5877], ["Si", 0.6665, 0.8354, 0.5896], ["Si", 0.4984, 0.0025, 0.5903], ["Si", 0.6684, 0.3373, 0.588], ["Si", 0.8339, 0.6684, 0.5896], ["Si", 0.8365, 0.1699, 0.5907], ["C", 0.1661, 0.668, 0.5761], ["C", 0.3312, 0.0003, 0.5759], ["C", 0.1645, 0.1667, 0.5761], ["C", 0.3327, 0.5018, 0.5752], ["C", 0.4985, 0.8339, 0.5768], ["C", 0.4991, 0.3359, 0.5756], ["C", 0.667, 0.6687, 0.5761], ["C", 0.8329, 0.0008, 0.5762], ["C", 0.6671, 0.1685, 0.5762], ["C", 0.8336, 0.5029, 0.5754], ["C", 0.9989, 0.8334, 0.5754], ["C", 0.0011, 0.3352, 0.5758], ["Si", 0.1666, 0.6668, 0.5352], ["Si", 0.3329, 0.9997, 0.5351], ["Si", 0.1657, 0.1664, 0.5352], ["Si", 0.333, 0.5004, 0.5347], ["Si", 0.4997, 0.8335, 0.5355], ["Si", 0.4998, 0.3337, 0.5348], ["Si", 0.667, 0.6671, 0.5351], ["Si", 0.8332, 0.0003, 0.5354], ["Si", 0.667, 0.1668, 0.5354], ["Si", 0.8336, 0.5007, 0.535], ["Si", 0.9997, 0.8331, 0.5349], ["Si", 0.0001, 0.3335, 0.5353], ["C", 0.1667, 0.5, 0.5215], ["C", 0.3333, 0.8333, 0.5215], ["C", 0.1667, 1.0, 0.5215], ["C", 0.3333, 0.3333, 0.5215], ["C", 0.5, 0.6667, 0.5215], ["C", 0.5, 0.1667, 0.5215], ["C", 0.6667, 0.5, 0.5215], ["C", 0.8333, 0.8333, 0.5215], ["C", 0.6667, 1.0, 0.5215], ["C", 0.8333, 0.3333, 0.5215], ["C", 0.0, 0.6667, 0.5215], ["C", 0.0, 0.1667, 0.5215], ["Si", 0.1667, 0.5, 0.4808], ["Si", 0.3333, 0.8333, 0.4808], ["Si", 0.1667, 1.0, 0.4808], ["Si", 0.3333, 0.3333, 0.4808], ["Si", 0.5, 0.6667, 0.4808], ["Si", 0.5, 0.1667, 0.4808], ["Si", 0.6667, 0.5, 0.4808], ["Si", 0.8333, 0.8333, 0.4808], ["Si", 0.6667, 1.0, 0.4808], ["Si", 0.8333, 0.3333, 0.4808], ["Si", 0.0, 0.6667, 0.4808], ["Si", 0.0, 0.1667, 0.4808], ["C", 0.1667, 0.6667, 0.4673], ["C", 0.3333, 0.0, 0.4673], ["C", 0.1667, 0.1667, 0.4673], ["C", 0.3333, 0.5, 0.4673], ["C", 0.5, 0.8333, 0.4673], ["C", 0.5, 0.3333, 0.4673], ["C", 0.6667, 0.6667, 0.4673], ["C", 0.8333, 0.0, 0.4673], ["C", 0.6667, 0.1667, 0.4673], ["C", 0.8333, 0.5, 0.4673], ["C", 0.0, 0.8333, 0.4673], ["C", 0.0, 0.3333, 0.4673], ["Si", 0.1667, 0.6667, 0.4267], ["Si", 0.3333, 0.0, 0.4267], ["Si", 0.1667, 0.1667, 0.4267], ["Si", 0.3333, 0.5, 0.4267], ["Si", 0.5, 0.8333, 0.4267], ["Si", 0.5, 0.3333, 0.4267], ["Si", 0.6667, 0.6667, 0.4267], ["Si", 0.8333, 0.0, 0.4267], ["Si", 0.6667, 0.1667, 0.4267], ["Si", 0.8333, 0.5, 0.4267], ["Si", 0.0, 0.8333, 0.4267], ["Si", 0.0, 0.3333, 0.4267], ["C", 1.0, 0.5, 0.4133], ["C", 0.1667, 0.8333, 0.4133], ["C", 0.0, 0.0, 0.4133], ["C", 0.1667, 0.3333, 0.4133], ["C", 0.3333, 0.6667, 0.4133], ["C", 0.3333, 0.1667, 0.4133], ["C", 0.5, 0.5, 0.4133], ["C", 0.6667, 0.8333, 0.4133], ["C", 0.5, 1.0, 0.4133], ["C", 0.6667, 0.3333, 0.4133], ["C", 0.8333, 0.6667, 0.4133], ["C", 0.8333, 0.1667, 0.4133], ["Si", 1.0, 0.5, 0.3726], ["Si", 0.1667, 0.8333, 0.3726], ["Si", 0.0, 0.0, 0.3726], ["Si", 0.1667, 0.3333, 0.3726], ["Si", 0.3333, 0.6667, 0.3726], ["Si", 0.3333, 0.1667, 0.3726], ["Si", 0.5, 0.5, 0.3726], ["Si", 0.6667, 0.8333, 0.3726], ["Si", 0.5, 1.0, 0.3726], ["Si", 0.6667, 0.3333, 0.3726], ["Si", 0.8333, 0.6667, 0.3726], ["Si", 0.8333, 0.1667, 0.3726], ["C", 0.1667, 0.6667, 0.359], ["C", 0.3333, 0.0, 0.359], ["C", 0.1667, 0.1667, 0.359], ["C", 0.3333, 0.5, 0.359], ["C", 0.5, 0.8333, 0.359], ["C", 0.5, 0.3333, 0.359], ["C", 0.6667, 0.6667, 0.359], ["C", 0.8333, 0.0, 0.359], ["C", 0.6667, 0.1667, 0.359], ["C", 0.8333, 0.5, 0.359], ["C", 0.0, 0.8333, 0.359], ["C", 0.0, 0.3333, 0.359], ["H", 0.1667, 0.6667, 0.336], ["H", 0.3333, 0.0, 0.336], ["H", 0.1667, 0.1667, 0.336], ["H", 0.3333, 0.5, 0.336], ["H", 0.5, 0.8333, 0.336], ["H", 0.5, 0.3333, 0.336], ["H", 0.6667, 0.6667, 0.336], ["H", 0.8333, 0.0, 0.336], ["H", 0.6667, 0.1667, 0.336], ["H", 0.8333, 0.5, 0.336], ["H", 0.0, 0.8333, 0.336], ["H", 0.0, 0.3333, 0.336], ["Si", 0.999, 0.4974, 0.9992], ["Si", 0.1704, 0.8319, 0.9997], ["Si", 0.9989, 0.9984, 0.9991], ["Si", 0.1701, 0.3304, 0.0006], ["Si", 0.3304, 0.6615, 0.0008], ["Si", 0.3338, 0.1625, 0.999], ["Si", 0.5024, 0.499, 0.9996], ["Si", 0.6625, 0.8272, 0.9995], ["Si", 0.5006, 0.0014, 0.0004], ["Si", 0.6669, 0.336, 0.0002], ["Si", 0.8323, 0.6642, 0.9998], ["Si", 0.8334, 0.1638, 0.9993], ["C", 0.1654, 0.6637, 0.0133], ["C", 0.3342, 0.9985, 0.0138], ["C", 0.1674, 0.1631, 0.0133], ["C", 0.3352, 0.4983, 0.0136], ["C", 0.4983, 0.8317, 0.0128], ["C", 0.4981, 0.3311, 0.0132], ["C", 0.6671, 0.6654, 0.0138], ["C", 0.8304, 0.9964, 0.0128], ["C", 0.6688, 0.1674, 0.013], ["C", 0.8348, 0.5003, 0.0135], ["C", 0.0015, 0.8317, 0.0121], ["C", 0.0006, 0.3306, 0.0127], ["Si", 0.1661, 0.6661, 0.054], ["Si", 0.3334, 0.9999, 0.0541], ["Si", 0.1669, 0.1657, 0.0538], ["Si", 0.3339, 0.4995, 0.0541], ["Si", 0.4998, 0.8331, 0.0539], ["Si", 0.4991, 0.3329, 0.0538], ["Si", 0.6667, 0.6665, 0.0541], ["Si", 0.8326, 0.9993, 0.0538], ["Si", 0.6672, 0.1669, 0.0538], ["Si", 0.8338, 0.5003, 0.054], ["Si", 0.0004, 0.833, 0.0535], ["Si", 0.9997, 0.3326, 0.0537], ["C", 0.1667, 0.5, 0.0675], ["C", 0.3333, 0.8333, 0.0675], ["C", 0.1667, 1.0, 0.0675], ["C", 0.3333, 0.3333, 0.0675], ["C", 0.5, 0.6667, 0.0675], ["C", 0.5, 0.1667, 0.0675], ["C", 0.6667, 0.5, 0.0675], ["C", 0.8333, 0.8333, 0.0675], ["C", 0.6667, 1.0, 0.0675], ["C", 0.8333, 0.3333, 0.0675], ["C", 0.0, 0.6667, 0.0675], ["C", 0.0, 0.1667, 0.0675], ["Si", 0.1667, 0.5, 0.1082], ["Si", 0.3333, 0.8333, 0.1082], ["Si", 0.1667, 1.0, 0.1082], ["Si", 0.3333, 0.3333, 0.1082], ["Si", 0.5, 0.6667, 0.1082], ["Si", 0.5, 0.1667, 0.1082], ["Si", 0.6667, 0.5, 0.1082], ["Si", 0.8333, 0.8333, 0.1082], ["Si", 0.6667, 1.0, 0.1082], ["Si", 0.8333, 0.3333, 0.1082], ["Si", 0.0, 0.6667, 0.1082], ["Si", 0.0, 0.1667, 0.1082], ["C", 0.1667, 0.6667, 0.1218], ["C", 0.3333, 0.0, 0.1218], ["C", 0.1667, 0.1667, 0.1218], ["C", 0.3333, 0.5, 0.1218], ["C", 0.5, 0.8333, 0.1218], ["C", 0.5, 0.3333, 0.1218], ["C", 0.6667, 0.6667, 0.1218], ["C", 0.8333, 0.0, 0.1218], ["C", 0.6667, 0.1667, 0.1218], ["C", 0.8333, 0.5, 0.1218], ["C", 0.0, 0.8333, 0.1218], ["C", 0.0, 0.3333, 0.1218], ["Si", 0.1667, 0.6667, 0.1624], ["Si", 0.3333, 0.0, 0.1624], ["Si", 0.1667, 0.1667, 0.1624], ["Si", 0.3333, 0.5, 0.1624], ["Si", 0.5, 0.8333, 0.1624], ["Si", 0.5, 0.3333, 0.1624], ["Si", 0.6667, 0.6667, 0.1624], ["Si", 0.8333, 0.0, 0.1624], ["Si", 0.6667, 0.1667, 0.1624], ["Si", 0.8333, 0.5, 0.1624], ["Si", 0.0, 0.8333, 0.1624], ["Si", 0.0, 0.3333, 0.1624], ["C", 1.0, 0.5, 0.1758], ["C", 0.1667, 0.8333, 0.1758], ["C", 0.0, 0.0, 0.1758], ["C", 0.1667, 0.3333, 0.1758], ["C", 0.3333, 0.6667, 0.1758], ["C", 0.3333, 0.1667, 0.1758], ["C", 0.5, 0.5, 0.1758], ["C", 0.6667, 0.8333, 0.1758], ["C", 0.5, 1.0, 0.1758], ["C", 0.6667, 0.3333, 0.1758], ["C", 0.8333, 0.6667, 0.1758], ["C", 0.8333, 0.1667, 0.1758], ["Si", 1.0, 0.5, 0.2165], ["Si", 0.1667, 0.8333, 0.2165], ["Si", 0.0, 0.0, 0.2165], ["Si", 0.1667, 0.3333, 0.2165], ["Si", 0.3333, 0.6667, 0.2165], ["Si", 0.3333, 0.1667, 0.2165], ["Si", 0.5, 0.5, 0.2165], ["Si", 0.6667, 0.8333, 0.2165], ["Si", 0.5, 1.0, 0.2165], ["Si", 0.6667, 0.3333, 0.2165], ["Si", 0.8333, 0.6667, 0.2165], ["Si", 0.8333, 0.1667, 0.2165], ["C", 0.1667, 0.6667, 0.23], ["C", 0.3333, 0.0, 0.23], ["C", 0.1667, 0.1667, 0.23], ["C", 0.3333, 0.5, 0.23], ["C", 0.5, 0.8333, 0.23], ["C", 0.5, 0.3333, 0.23], ["C", 0.6667, 0.6667, 0.23], ["C", 0.8333, 0.0, 0.23], ["C", 0.6667, 0.1667, 0.23], ["C", 0.8333, 0.5, 0.23], ["C", 0.0, 0.8333, 0.23], ["C", 0.0, 0.3333, 0.23], ["H", 0.1667, 0.6667, 0.253], ["H", 0.3333, 0.0, 0.253], ["H", 0.1667, 0.1667, 0.253], ["H", 0.3333, 0.5, 0.253], ["H", 0.5, 0.8333, 0.253], ["H", 0.5, 0.3333, 0.253], ["H", 0.6667, 0.6667, 0.253], ["H", 0.8333, 0.0, 0.253], ["H", 0.6667, 0.1667, 0.253], ["H", 0.8333, 0.5, 0.253], ["H", 0.0, 0.8333, 0.253], ["H", 0.0, 0.3333, 0.253], ["In", 0.6638, 0.6675, 0.6529], ["N", 0.2198, 0.6386, 0.7279], ["O", 0.1881, 0.9599, 0.8503], ["O", 0.0036, 0.8594, 0.7325], ["Ti", 0.5146, 0.3358, 0.8267], ["O", 0.8872, 0.7072, 0.8095], ["O", 0.5915, 0.2864, 0.745], ["O", 0.8298, 0.1568, 0.9624], ["O", 0.6724, 0.4897, 0.9086], ["O", 0.7422, 0.0789, 0.8569], ["Ti", 0.6722, 0.6129, 0.9386], ["In", 0.4739, 0.3211, 0.7109], ["N", 0.6904, 0.3765, 0.8475], ["N", 0.3692, 0.2978, 0.8556], ["In", 0.6838, 0.1818, 0.8258], ["O", 0.1189, 0.6123, 0.8132], ["In", 0.4562, 0.5235, 0.8724], ["O", 0.1886, 0.3479, 0.6242], ["In", 0.3315, 0.017, 0.6533], ["O", 0.498, 0.6198, 0.9136], ["O", 0.1509, 0.8305, 0.625], ["O", 0.3097, 0.8268, 0.6749], ["O", 0.4741, 0.048, 0.8527], ["In", 0.3284, 0.9491, 0.8196], ["O", 0.8457, 0.8343, 0.674], ["In", 0.5508, 0.9779, 0.8866], ["O", 0.7122, 0.828, 0.7966], ["O", 0.0151, 0.7051, 0.6787], ["O", 0.8343, 0.3331, 0.9065], ["O", 0.5164, 0.1297, 0.9111], ["In", 0.7607, 0.055, 0.7192], ["O", 0.0894, 0.0539, 0.7938], ["In", 0.6823, 0.2063, 0.9409], ["O", 0.4697, 0.6556, 0.6734], ["Ti", 0.783, 0.3844, 0.7534], ["In", 0.1361, 0.6391, 0.6522], ["O", 0.5229, 0.2038, 0.675], ["O", 0.5507, 0.9705, 0.741], ["N", 0.8231, 0.8046, 0.9135], ["In", 0.4124, 0.4953, 0.7757], ["O", 0.6526, 0.5215, 0.6861], ["N", 0.4933, 0.0056, 0.6273], ["O", 0.5618, 0.9941, 0.8], ["In", 0.1654, 0.1536, 0.9377], ["O", 0.2952, 0.5406, 0.851], ["O", 0.3233, 0.6527, 0.6257], ["In", 0.0289, 0.8453, 0.8903], ["N", 0.2116, 0.0035, 0.9126], ["O", 0.8386, 0.5683, 0.7455], ["N", 0.8452, 0.1754, 0.627], ["In", 0.117, 0.0865, 0.7143], ["O", 0.9338, 0.6329, 0.8745], ["In", 0.682, 0.1835, 0.6487], ["O", 0.3276, 0.6516, 0.9653], ["O", 0.0498, 0.246, 0.8265], ["In", 0.932, 0.2253, 0.878], ["O", 0.8156, 0.6572, 0.9644], ["Ti", 0.1416, 0.4584, 0.8297], ["Ti", 0.4625, 0.7352, 0.9378], ["In", 0.0287, 0.2037, 0.78], ["O", 0.3286, 0.1445, 0.9636], ["O", 0.8119, 0.3531, 0.7925], ["O", 0.9915, 0.5021, 0.624], ["O", 0.9745, 0.4095, 0.8521], ["Ti", 0.8197, 0.9474, 0.9418], ["O", 0.3373, 0.1735, 0.6237], ["In", 0.2319, 0.6663, 0.7734], ["O", 0.8683, 0.3116, 0.7283], ["O", 0.9959, 0.4942, 0.9642], ["N", 0.5527, 0.5047, 0.8072], ["O", 0.4527, 0.713, 0.7701], ["In", 0.0458, 0.3746, 0.9392], ["O", 0.1573, 0.4719, 0.6745], ["In", 0.4511, 0.6859, 0.7201], ["O", 0.9933, 0.9818, 0.6247], ["Ti", 0.6259, 0.9116, 0.7743], ["O", 0.1385, 0.9927, 0.6719], ["O", 0.4502, 0.1779, 0.8025], ["O", 0.52, 0.5118, 0.9643], ["Ti", 0.9978, 0.8328, 0.6529], ["O", 0.663, 0.8302, 0.6256], ["In", 0.4284, 0.0687, 0.7574], ["O", 0.3438, 0.3504, 0.6747], ["In", 0.0331, 0.8513, 0.7778], ["O", 0.6773, 0.0134, 0.6771], ["In", 0.4975, 0.8431, 0.6521], ["N", 0.0896, 0.2639, 0.9081], ["O", 0.1377, 0.2662, 0.7406], ["In", 0.5049, 0.3454, 0.6471], ["N", 0.6502, 0.8148, 0.9613], ["Ti", 0.3317, 0.9561, 0.9389], ["O", 0.9637, 0.1304, 0.696], ["O", 0.494, 0.5101, 0.6244], ["In", 0.3653, 0.13, 0.8809], ["In", 0.7907, 0.696, 0.7163], ["O", 0.2012, 0.4437, 0.7884], ["O", 0.8175, 0.0685, 0.7644], ["In", 0.8842, 0.0495, 0.6545], ["In", 0.1871, 0.824, 0.7123], ["O", 0.9533, 0.9799, 0.8651], ["O", 0.8372, 0.6812, 0.6253], ["N", 0.2464, 0.8744, 0.7785], ["N", 0.391, 0.8357, 0.9165], ["N", 0.3082, 0.0788, 0.7218], ["Ti", 0.7731, 0.8731, 0.8807], ["O", 0.1788, 0.3279, 0.9656], ["O", 0.6671, 0.3481, 0.9658], ["N", 0.6518, 0.7122, 0.8571], ["O", 0.7352, 0.9926, 0.908], ["N", 0.9851, 0.0012, 0.9625], ["In", 0.1338, 0.1148, 0.8376], ["In", 0.9017, 0.5318, 0.8261], ["Ti", 0.7872, 0.4553, 0.8856], ["O", 0.4518, 0.4871, 0.733], ["O", 0.6696, 0.3472, 0.6234], ["O", 0.679, 0.8104, 0.7269], ["Ti", 0.2982, 0.4658, 0.6535], ["In", 0.0885, 0.4051, 0.7171], ["O", 0.1953, 0.8389, 0.9644], ["Ti", 0.7039, 0.6917, 0.819], ["O", 0.5028, 0.013, 0.9647]]}, "definitions": "The barrier for holes is the channel's valence edge less the insulator's, and that for electrons is the insulator's conduction edge less the channel's. By our own rule, the glass's valence edge passes over one filled level for every 20 anions, which in oxides usually puts it 0.2 to 0.7 eV under the highest, and with nitrogen can put it further. Its conduction edge passes over up to as many empty levels that are spread over fewer than ten atoms.", "run_times": ["r²SCAN and HSE06 on the channel's crystal (8 atoms): 8 s on 16 vCPUs (Intel Xeon).", "melt, quench and vibrations of the glass with PET-MAD, 6 runs (115 atoms): 1,925 to 2,757 s each on 4 vCPUs (AMD EPYC).", "r²SCAN relaxation of the glass in the DFT code, 6 runs (115 atoms): 213 to 1,446 s each on 16 vCPUs (AMD EPYC, Intel Xeon).", "levels of the glass in the DFT code, once with HSE06 and twice with dielectric-dependent PBE0, 6 runs (115 atoms): 606 to 698 s each on 16 vCPUs (Intel Xeon).", "melt and quench of the insulator on the channel with PET-MAD, 10 runs (289 atoms): 1,026 to 1,670 s each on 16 vCPUs (AMD EPYC).", "r²SCAN relaxation of the stack in the DFT code, 10 runs (385 atoms): 183 to 793 s each on 16 vCPUs (AMD EPYC, Intel Xeon)."]}